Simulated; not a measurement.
{"material": "amorphous Fe₅₅B₂₅Al₂₀", "nominal_atomic_percent": {"Al": 20.0, "B": 25.0, "Fe": 55.0}, "how_its_cells_were_made": "The learned potential PET-OMat-S 1.0 cooled 4 melts of about 100 atoms (starting temperature 2500 to 2600 K) at 67 to 71 K/ps, with its pressure corrected to DFT's, to 45% of their starting temperature, and then to 300 K in a few ps. VASP, in r²SCAN at one k-point, with collinear spin from a ferromagnetic start, then relaxed each glass's atoms and volume at 0 K. So fast a quench leaves more disorder than a real glass has, and the composition may really crystallise or unmix.", "cell": "Number 3 of 4. One cell's values scatter about the glass's.", "atoms_in_the_cell": {"Al": 20, "B": 24, "Fe": 54}, "structure": {"method": "A learned potential's quench, relaxed in r²SCAN by VASP.", "cubic_cell_side_angstrom": 10.201, "positions_angstrom": {"Al": [[5.44, 6.1, 1.13], [5.89, 2.83, 5.84], [9.41, 9.05, 5.86], [3.24, 7.45, 9.08], [9.24, 3.09, 3.06], [6.15, 9.05, 5.33], [5.24, 5.7, 8.19], [6.54, 2.51, 8.57], [8.72, 8.89, 3.22], [1.86, 8.85, 5.03], [2.09, 5.56, 0.67], [7.56, 0.55, 6.95], [5.25, 4.81, 3.5], [7.55, 4.62, 6.93], [3.75, 3.12, 7.53], [3.96, 7.45, 6.49], [4.32, 1.64, 9.78], [1.88, 1.21, 8.61], [7.31, 4.88, 9.68], [7.09, 7.96, 7.63]], "B": [[9.54, 2.46, 8.56], [0.37, 2.56, 5.7], [1.53, 7.31, 3.11], [1.15, 4.82, 9.03], [8.31, 1.04, 3.7], [4.76, 9.02, 8.23], [0.79, 5.45, 7.32], [5.83, 9.88, 0.85], [7.63, 10.12, 0.79], [3.76, 9.83, 5.45], [0.95, 1.35, 2.57], [3.04, 4.69, 3.98], [5.26, 3.08, 1.94], [8.01, 6.15, 1.38], [8.36, 6.16, 5.04], [3.1, 9.43, 2.21], [2.6, 2.08, 2.29], [4.14, 9.38, 3.69], [7.79, 8.92, 9.64], [1.01, 9.71, 7.21], [9.34, 3.08, 6.96], [6.97, 0.91, 4.81], [0.39, 3.33, 9.64], [6.45, 8.35, 3.22]], "Fe": [[1.12, 3.26, 7.64], [8.54, 7.01, 9.67], [4.82, 8.39, 1.93], [9.43, 8.92, 8.22], [9.88, 4.63, 5.54], [3.34, 3.97, 1.97], [6.56, 2.41, 3.37], [9.25, 6.66, 6.91], [4.81, 7.32, 4.16], [3.94, 2.77, 3.99], [9.38, 4.61, 8.4], [0.66, 6.82, 9.26], [7.3, 8.08, 1.35], [2.61, 0.56, 3.71], [0.92, 9.36, 2.69], [1.39, 9.16, 9.25], [7.47, 4.35, 4.5], [10.08, 7.13, 1.75], [0.96, 3.12, 1.41], [0.08, 0.85, 4.41], [6.59, 1.8, 0.84], [2.17, 6.35, 5.01], [2.1, 8.01, 1.09], [6.72, 0.03, 2.76], [9.66, 5.0, 0.7], [2.53, 3.35, 9.77], [4.33, 5.04, 5.79], [2.11, 4.09, 5.75], [5.0, 0.88, 4.62], [6.24, 0.04, 9.0], [5.02, 3.91, 0.04], [8.59, 0.75, 9.33], [2.04, 0.62, 0.92], [3.33, 6.4, 2.65], [1.34, 7.59, 7.06], [6.36, 6.43, 5.76], [2.76, 5.42, 7.78], [7.16, 4.22, 1.85], [1.52, 2.87, 3.92], [4.81, 0.76, 7.13], [9.22, 0.92, 1.87], [7.01, 6.49, 3.27], [9.04, 5.53, 3.14], [9.65, 9.12, 0.55], [4.5, 0.97, 2.1], [2.21, 1.33, 6.02], [3.84, 9.55, 10.2], [8.76, 2.81, 0.3], [5.77, 8.0, 9.72], [1.15, 5.12, 3.1], [10.14, 7.22, 4.44], [3.02, 9.47, 7.35], [9.94, 1.05, 7.07], [8.41, 2.31, 5.34]]}}, "density": {"method": "The volume that VASP's r²SCAN gave after the learned potential's quench.", "known_error": "Against 31 measured amorphous metals it was 3% high on average, and its root-mean-square error in a change was 9%.", "g_per_cm3": 5.97}}